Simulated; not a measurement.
{"formula": "CsMgTiBr6", "space_group": "C2", "property": "magnetic ground state among collinear orders", "method": {"name": "r²SCAN+U+rVV10 (U = 1.4 eV on Ti)", "program": "dft", "known_error": "On oxides and halides with a U in our tests, it told rightly whether a magnet has a net moment or is an antiferromagnet in 158 of 184, missed measured ordered moments by 0.3 μB on average, and gave an order to 10 of 11 that really have none. Its competing phases and elements may have used any of our builds. Put on one zero, their energies agreed within 0.13 meV per atom in nine of ten, but about one magnetic run in fifty ended in another state."}, "notes": ["The moments are spins alone, and a site's is that within a sphere whose radius is about 0.4 of its atom's shortest bond.", "The crystal's structure is within 0.1 Å of space group P312.", "In our tests on five chlorides and bromides, the gap in r²SCAN with a U was up to 1.5 eV too narrow.", "A U can give moments to a compound with one d electron that really has none, as it does the metal SrVO₃, and VO₂, whose ions really pair.", "With a U, an order of the d orbitals can distort a crystal far more than it really does."], "caution": "Some of these results are doubtful; see the notes after them.", "values": {"magnetic_order": "ferromagnetic", "kind_of_order_is_decided_in_this_method": false, "net_moment_μB_per_formula_unit": 1.0, "magnetisation_T": 0.036, "site_moments_μB": {"Ti": 0.89}, "list_of_orders": [{"order": "spins opposed in half of the Ti–Ti pairs at 6.77 Å and all at 8.12 Å", "energy_meV_per_magnetic_atom": -0.1}, {"order": "spins opposed in half of the Ti–Ti pairs at 6.77 Å and none at 8.12 Å", "energy_meV_per_magnetic_atom": -0.1}, {"order": "parallel spins", "energy_meV_per_magnetic_atom": 0}, {"order": "spins opposed in none of the Ti–Ti pairs at 6.77 Å and all at 8.12 Å", "energy_meV_per_magnetic_atom": 0.0}, {"order": "spins opposed in all of the Ti–Ti pairs at 6.77 Å and all at 8.12 Å", "energy_meV_per_magnetic_atom": 0.2}]}, "structure": {"cell": {"a": 6.791, "b": 11.723, "c": 8.117, "beta": 90.33}, "sites": [["Cs", "2a", 0, 0, 0], ["Mg", "2b", 0, 0.3304, 0.5], ["Ti", "2b", 0, 0.6669, 0.5], ["Br", "4c", 0.1356, 0.5027, 0.6831], ["Br", "4c", 0.1775, 0.8154, 0.6841], ["Br", "4c", 0.1897, 0.1824, 0.6882]], "relaxed_in": "r²SCAN+U+rVV10 (U = 1.4 eV on Ti)", "starting_structure": "a calculated one from the Alexandria database"}, "ground_state": {"method": "r²SCAN+U+rVV10", "program": "dft", "energy_above_hull_meV_per_atom": 51}, "notes_on_the_results": {"notes": ["By their coarse meshes of k-points, the list's energies can be several meV off.", "The lowest orders that were compared lie within 1 meV per magnetic atom of each other, so in this method the crystal would order only below about 10 K, if at all, unless other pairs of spins couple more strongly.", "The crystal's relaxation began in space group P312 with 9 atoms in the primitive cell, and didn't keep that symmetry.", "The magnetic order is undecided, since the lowest states are too close to rank with confidence. One of them has opposed spins and no net moment, and the values are for another.", "No state is clearly lower than this one, of those found from seven collinear starts. The list's distances and energies, per Ti, are from rougher runs with fewer k-points, on the structure relaxed from parallel spins. With the full k-points, and relaxed only where that promised a gain, the best other state lies 0.1 meV per Ti lower. That is so slight that parallel spins are shown by convention. The gap depends on the order: in r²SCAN+U+rVV10 and on the same k-points, another state, with opposed spins and no net moment, has a gap that is 0.12 eV wider. The list leaves out further states, from +0.3 up.", "The electrons with a U may settle in several states, and this is the lowest that a search found in this cell. The orbitals with a U have less symmetry than the starting structure, and the atoms were free to follow."]}}